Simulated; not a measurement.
{"formula": "NiTiTeO6", "space_group": "P-31c", "property": "relaxed structure and formation energy", "method": {"name": "r²SCAN+U (U = 2.4 eV on Ni and 1.4 eV on Ti)", "program": "dft", "known_error": "On oxides and halides with a U in our tests, it missed measured formation enthalpies by 0.03 eV per atom and volumes by 1% on average. Its competing phases and elements may have used any of our builds. Put on one zero, their energies agreed within 0.13 meV per atom in nine of ten, but about one magnetic run in fifty ended in another state."}, "notes": ["A learned potential took the relaxation's first steps, and DFT finished it. No distortion of lower symmetry was looked for, except any that an order of spins or orbitals brings, so the crystal may be unstable against one.", "The values with spin–orbit coupling rest on a further run, with no atom moved and the spins started along c. All the others leave it out.", "The hull is built from a list of measured and predicted phases of these elements, in the same method. Most of those were relaxed by a learned potential and then loosely by DFT, which in a few left the potential's cell as it was.", "The energies of the metals with a U, and of O₂, F₂ and Cl₂, each have a shift that is fitted to measured formation enthalpies.", "The formation energy is relative to Ni's fitted energy, Ti's fitted energy, trigonal Te and O₂'s fitted energy.", "Our list of phases has no other structure of this formula, so none was compared.", "In our tests on oxides of divalent Mn or Ni, the gap in r²SCAN with a U was mostly too narrow, by up to 1.8 eV.", "r²SCAN+U can choose the wrong magnetic order, or give one to a crystal that really has none."], "structure": {"cell": {"a": 5.072, "c": 8.847}, "sites": [["Ni", "2b", 0, 0, 0], ["Ti", "2c", "1/3", "2/3", 0.25], ["Te", "2d", "2/3", "1/3", 0.25], ["O", "12i", 0.0059, 0.3554, 0.6324]], "relaxed_in": "r²SCAN+U (U = 2.4 eV on Ni and 1.4 eV on Ti)", "before_relaxation": {"source": "a calculated one from the Alexandria database", "space_group": "P-31c", "cell": {"a": 5.121, "c": 8.99}, "sites": [["Ni", "2b", 0, 0, 0], ["Ti", "2c", "1/3", "2/3", 0.25], ["Te", "2d", "2/3", "1/3", 0.25], ["O", "12i", 0.0042, 0.355, 0.6327]]}}, "values": {"formation_energy_eV_per_atom": -1.857, "energy_above_hull_meV_per_atom": 56, "band_gap_eV": 2.81, "gap_is_direct": false, "least_direct_gap_eV": 3.08, "density_g_per_cm3": 5.56, "volume_Å3_per_atom": 10.95, "magnetic_order": "antiferromagnetic", "kind_of_order_is_decided_in_this_method": true, "net_moment_μB_per_formula_unit": 0.0, "formation_energy_with_spin_orbit_eV_per_atom": -1.849, "band_gap_with_spin_orbit_eV": 2.81, "dimensions_of_bonding": 3, "is_polar": false, "nearest_neighbours_Å": {"Te–O": 1.93, "Ti–O": 1.97, "Ni–O": 2.14}, "neighbours": {"Ni": "6 O at 2.14 Å [NiO₆ octahedron]", "Ti": "6 O at 1.97 Å [TiO₆ octahedron, angles 81 to 95°]", "Te": "6 O at 1.93 Å [TeO₆ octahedron, angles 83 to 94°]", "O": "1 Te at 1.93 Å, 1 Ti at 1.97 Å and 1 Ni at 2.14 Å"}, "shortest_distances_of_other_pairs_Å": {"Ni–Ti": 3.67}, "lowest_mixture_of_other_formulas": [{"formula": "NiTeO4", "space_group": "P2_1/c", "share_of_atoms": 0.667, "formation_energy_eV_per_atom": -1.219, "structure_is_from": "the Materials Project"}, {"formula": "TiO2", "space_group": "I4_1/amd", "share_of_atoms": 0.333, "formation_energy_eV_per_atom": -3.301, "structure_is_from": "the Materials Project"}], "energy_above_that_mixture_meV_per_atom": 56}, "notes_on_the_results": {"notes": ["Through its 6 O, Ni shares corners with 6 Ti and 6 Te. Through its 6 O, Ti shares edges with 3 Te, and corners with 6 Ni. Through its 6 O, Te shares edges with 3 Ti, and corners with 6 Ni.", "The TiO₂ in the mixture lies 8 meV per atom below its usual form, which is in space group P4_2/mnm (COD 9001681).", "The relaxed crystal is itself among the listed phases, one from Alexandria.", "Occupations of the d shells' natural orbitals, out of 1 for each spin, with U = 2.4 eV on Ni and 1.4 eV on Ti: Ni, majority 1.00 × 3, 0.99 × 2 and minority 1.00 × 3, 0.11 × 2; Ti, 0.30 × 2, 0.16 × 2, 0.15 in both spins.", "The band gap is indirect, from a point near k = (0.5, −0.17, 0.2) to Γ. The least direct gap lies at Γ. Here k is in the reciprocal axes of the conventional cell."]}, "run_times": {"relaxation_and_ground_state": ["The learned potential PET-OMat, first guess at the structure, which DFT may not use (18 atoms): 9 s on 4 vCPUs (AMD EPYC).", "r²SCAN+U single point, 8 runs (18 atoms): from 12 s (48 k-points, spin-polarised) to 54 s (320 k-points, spin-polarised) on 4 vCPUs, summing to 2.7 min.", "r²SCAN+U single point, 5 runs (spin-polarised, light settings): from 11 s (36 atoms, 24 k-points) to 40 s (72 atoms, 24 k-points) on 16 vCPUs (AMD EPYC), summing to 1.9 min.", "r²SCAN+U relaxation (18 atoms, 48 k-points, spin-polarised, 5 steps): 36 s on 4 vCPUs (AMD EPYC 7R43).", "r²SCAN+U single point with band energies, 2 runs (18 atoms, 320 k-points, spin-polarised): 33 s (bands at 57 k-points) and 43 s (bands at 72 k-points) on 4 vCPUs (AMD EPYC).", "r²SCAN+U single point with band energies (18 atoms, 48 k-points, bands at 13 k-points, spin-polarised): 6 s on 16 vCPUs (AMD EPYC).", "r²SCAN+U+SOC single point with band energies (18 atoms, 48 k-points, bands at 13 k-points): 1.9 min on 4 vCPUs (AMD EPYC).", "Together these used 58 vCPU-minutes."]}}